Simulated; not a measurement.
{"formula": "GaAlSbAs", "space_group": "R3m", "property": "lattice thermal conductivity", "of": {"temperature_K": 600}, "method": {"name": "the phonons' Boltzmann equation with three-phonon, four-phonon and isotope scattering but none by electrons, and wave-like tunnelling between branches, on forces from r²SCAN+rVV10", "program": "The DFT code, phono3py 4.13 and FourPhonon 1.3, with our own scripts for the force constants", "known_error": "In our test of r²SCAN near 300 K on 44 crystals that are bonded in three dimensions, it lay typically 13% above single crystals' measured values and 50% above polycrystals', and one in ten was off by a factor of 2. None of those was a metal or a magnet, or held hydrogen."}, "notes": ["Ga and Al are ordered here on sites with like surroundings, over which a real sample may mix them at random. The conductivity is the ordered model's. Scattering by disorder is left out, so the disordered alloy's may be several times lower, above all where it mixes unlike masses.", "The conductivity is a mean over directions, for the perfect lattice as it is at 0 K, whether or not that survives to this temperature.", "The force constants were fitted to the forces in 150 randomly displaced supercells, without the long-range forces of Born charges, which need a gap.", "The strongest bonds set the cubic forces' share, which says little of a loosely held atom.", "The carriers' medians are weighted by the heat that each mode carries, and that of the free path needn't be the product of the other two. These medians follow whichever modes still carry the heat, so more scattering can raise them.", "Branches are counted from the lowest at each wavevector.", "The phonons' mesh has 3,249 wavevectors, and a listed mode's share of the heat is that of all its equivalent wavevectors together. The modes nearest Γ also stand for the longer waves that the mesh misses, so their shares, and those of the lowest frequencies, depend on the mesh. The four-phonon rates are sampled at random, so the lifetime and share of a mode that is scattered mostly that way can be far off.", "Tunnelling between branches is in the conductivity, and is left out of the shares of the heat and of the medians.", "The grains' walls are taken to scatter every phonon. The values by axis within one grain include tunnelling.", "The heat capacity and the diffusivity too are the vibrations' alone.", "The supercells' electrons are smeared by 0.2 eV, which weakens any anomaly that comes from the Fermi surface.", "Wavevectors q are in the reciprocal axes of the conventional cell.", "The values leave out spin–orbit coupling."], "caution": "The crystal's structure or ground state is in some doubt; see the notes after the results.", "values": {"conductivity_W_per_m_K": 12, "conductivity_by_axis_W_per_m_K": {"a": 12, "b": 12, "c": 12}, "isotopically_pure_conductivity_W_per_m_K": 12, "conductivity_in_100_nm_grains_W_per_m_K": 6.4, "conductivity_by_axis_within_one_100_nm_grain_W_per_m_K": {"a": 6.7, "b": 6.7, "c": 5.9}, "frequency_below_which_heat_is_carried_in_100_nm_grains_cm-1": {"50%": 67, "90%": 113}, "percent_of_heat_by_the_lowest_three_branches_in_100_nm_grains": 62, "lattice_thermal_diffusivity_mm2_per_s": 7.8, "isochoric_heat_capacity_MJ_per_m3_K": 1.57, "heat_carriers": {"median_free_path_nm": 77, "median_speed_km_per_s": 2.5, "median_lifetime_ps": 32, "percent_of_heat_capacity_that_carries_half_the_heat": 1.9}, "frequency_below_which_heat_is_carried_cm-1": {"50%": 50, "90%": 98}, "percent_of_heat_by_frequency_cm-1": {"0 to 20": 7, "20 to 40": 29, "40 to 60": 24, "60 to 80": 18, "80 to 100": 13, "100 to 120": 4, "over 120": 5}, "percent_of_heat_by_branch": {"1": 29, "2": 27, "3": 19, "4": 11, "5": 11, "6": 2, "7 to 12": 1}, "modes_that_carry_the_most_heat": [{"branch": 3, "at": "q = (1/19, 0, 0)", "equivalent_wavevectors": 6, "frequency_cm-1": 24, "speed_km_per_s": 5.0, "lifetime_ps": 120, "percent_of_heat": 3.2}, {"branch": 1, "at": "q = (1/19, 0, 0)", "equivalent_wavevectors": 6, "frequency_cm-1": 12, "speed_km_per_s": 2.6, "lifetime_ps": 380, "percent_of_heat": 2.7}, {"branch": 3, "at": "q = (1/19, 0, 1/3)", "equivalent_wavevectors": 6, "frequency_cm-1": 34, "speed_km_per_s": 4.6, "lifetime_ps": 100, "percent_of_heat": 2.2}, {"branch": 3, "at": "q = (0, 0, 1/3)", "equivalent_wavevectors": 2, "frequency_cm-1": 28, "speed_km_per_s": 5.1, "lifetime_ps": 170, "percent_of_heat": 1.9}, {"branch": 3, "at": "q = (0, 1/19, 1/3)", "equivalent_wavevectors": 6, "frequency_cm-1": 36, "speed_km_per_s": 4.8, "lifetime_ps": 70, "percent_of_heat": 1.6}, {"branch": 2, "at": "q = (0, 1/19, 1/3)", "equivalent_wavevectors": 6, "frequency_cm-1": 22, "speed_km_per_s": 3.0, "lifetime_ps": 160, "percent_of_heat": 1.5}, {"branch": 3, "at": "q = (1/19, 1/19, 1/3)", "equivalent_wavevectors": 12, "frequency_cm-1": 48, "speed_km_per_s": 4.6, "lifetime_ps": 44, "percent_of_heat": 1.5}, {"branch": 1, "at": "q = (1/19, 0, 1/3)", "equivalent_wavevectors": 6, "frequency_cm-1": 21, "speed_km_per_s": 3.0, "lifetime_ps": 160, "percent_of_heat": 1.4}], "heat_capacity_weighted_anharmonic_linewidth_percent_of_frequency": 1.1, "cubic_forces_at_classical_thermal_displacements_percent_of_harmonic": 23, "four_phonon_percent_of_heat_carrying_phonons_scattering": 23, "tunnelling_percent_of_conductivity": 1}, "structure": {"cell": {"a": 4.178, "c": 20.489}, "sites": [["Ga", "3a", 0, 0, 0], ["Al", "3a", 0, 0, 0.4901], ["Sb", "3a", 0, 0, 0.8712], ["As", "3a", 0, 0, 0.3704]], "relaxed_in": "r²SCAN+rVV10", "starting_structure": "a calculated one from the Alexandria database"}, "ground_state": {"method": "r²SCAN+rVV10", "program": "dft", "energy_above_hull_meV_per_atom": 104, "magnetic_order": "none"}, "notes_on_the_results": {"notes": ["In r²SCAN+rVV10 the crystal has no gap, or one of under 0.1 eV. Heat that electrons carry, which is most of a good metal's, is left out, and so is their scattering of phonons. In our test, InAs, InSb and black phosphorus, whose calculated gaps are under 0.1 eV, came within 13% of their measured conductivities. Cu, TiC and θ-TaN came within 15% of the lattice's part in published calculations that have that scattering, but W was 4 times as high. Al was about 2 to 3.5 times as high as published even without it. TiN, HfN, TaC and NbC, which were checked for their high values, were 4 to 9 times as high as published lattice parts.", "The conductivity would be 36% higher without four-phonon scattering, and 1% lower in the relaxation-time approximation.", "Our own correction for the longest sound waves, which phono3py's mesh samples poorly, gives 8% of the conductivity.", "By the fitted force constants, the lowest optical mode at Γ is 55 cm⁻¹, moving the atoms mostly perpendicular to c, with 41% of its kinetic energy on Sb, 27% on Ga and 24% on As; and the lowest mode of the waves that double the cell, at q = (0, 0, 3/2), is 45 cm⁻¹, moving the atoms mostly perpendicular to c, with 46% of its kinetic energy on Sb, 23% on As, 20% on Ga and 11% on Al. A mode can be low because its atoms are heavy, so these shares needn't show which atom is held most loosely.", "A separate calculation of its harmonic spectrum, by frozen waves, found no imaginary mode at its own wavevectors.", "The remaining notes are on the crystal's structure and ground state.", "The ground state's bands, in r²SCAN+rVV10, touch or overlap only slightly, and that functional can close a real gap."]}, "run_times": {"this_property": ["Drawing of randomly displaced supercells: 1 s on 4 vCPUs (Intel Xeon).", "r²SCAN+rVV10 single point, 150 runs: from 7 s (20 atoms, 48 k-points) to 39 s (32 atoms, 60 k-points) on 16 vCPUs (AMD EPYC), summing to 41 min.", "r²SCAN+rVV10 single point, 4 runs (16 atoms, 3×3×3 k-mesh): 14 to 17 s each on 4 vCPUs (AMD EPYC), summing to 61 s.", "phono3py and FourPhonon, phonon Boltzmann transport with three-phonon scattering and randomly sampled four-phonon processes, after a fit of force constants to given forces (4 atoms, 3,249 three-phonon q-points): 2.5 min on 16 vCPUs (AMD EPYC).", "Together these used 12 vCPU-hours."]}}